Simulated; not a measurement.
{"formula": "Sc6Rh7Al16", "space_group": "Fm-3m", "property": "surface energy and work function", "of": {"face": "(1 1 1)", "terminations": ["3 Sc, with 3 Al at 0.27 Å beneath it as cut", "3 Al, with Rh4Al2 at 0.85 Å beneath it as cut"]}, "method": {"name": "r²SCAN on a slab", "program": "dft", "known_error": "In our r²SCAN tests, work functions were 0.2 eV too low on average and up to 0.7 (37 faces of 16 crystals), and five elements' mean surface energies within 21% of measurement; compounds' are untested."}, "notes": ["The surface stress is rough: in our test on one face of a metal, it went from 0.8 to 1.9 N/m with the mesh and the thickness.", "The cut breaks 18.3 Al–Al (2.75 to 2.95 Å), 18.3 Sc–Al (2.95 to 3.00 Å), 10.7 Rh–Al (2.51 to 2.70 Å) and 9.2 Sc–Rh (3.12 Å) bonds per nm², for the two new faces together.", "The slab's two sides differ, so its energy and stress are their means, and any pair of numbers is in the order of the terminations.", "The slab is bare and stoichiometric. A learned potential (PET-OMat) chose its cut and starting positions, from which r²SCAN relaxed it, with its middle held. A reconstruction may have been missed, and no other thickness was tried."], "structure": {"cell": {"a": 12.3}, "sites": [["Sc", "24e", 0.2949, 0, 0], ["Rh", "4a", 0, 0, 0], ["Rh", "24d", 0, 0.25, 0.25], ["Al", "32f", 0.1197, 0.1197, 0.1197], ["Al", "32f", 0.3327, 0.3327, 0.3327]], "relaxed_in": "r²SCAN", "starting_structure": "a calculated one from the Materials Project", "slab": {"atoms": 58, "thickness_A": 14.2, "surface_cell": {"a": 8.7, "b": 8.7, "gamma": 120.0}}}, "values": {"mean_surface_energy_J_per_m2": 1.68, "work_function_eV": [3.47, 4.44], "mean_tensile_surface_stress_averaged_over_directions_N_per_m": 1.9, "outer_atoms_move_out_from_slab_middle_A": [{"Sc": -0.16}, {"Al": -0.11}]}, "ground_state": {"method": "r²SCAN", "program": "dft", "energy_above_hull_meV_per_atom": 4, "magnetic_order": "none"}, "run_times": {"this_property": ["The learned potential PET-OMat, first guess at the structure, which DFT may not use (29 atoms): 7 s on 4 vCPUs (AMD EPYC).", "The learned potential PET-OMat, screening and relaxations of candidate slabs, 4 runs: from 54 s (at most 112 atoms, 1 face) to 2.7 min (at most 200 atoms, 3 faces) on 16 vCPUs, summing to 6.8 min.", "r²SCAN relaxation in a fixed cell, 5 runs (cell with vacuum): from 45 s (58 atoms, 25 k-points, 5 steps) to 2.5 min (87 atoms, 15 k-points, 5 steps) on 16 vCPUs (AMD EPYC), summing to 6.0 min.", "r²SCAN single point, 8 runs: from 35 s (58 atoms, 49 k-points, cell with vacuum) to 2.2 min (87 atoms, 35 k-points, cell with vacuum) on 16 vCPUs (AMD EPYC), summing to 8.6 min.", "Together these used 5.7 vCPU-hours.", "These runs were for 5 cuts of its faces together."]}}